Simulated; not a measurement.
{"material": "amorphous Mg₀.₈Al₀.₂O₁.₁ on SiGe₃", "family": "amorphous insulators on silicon, germanium and other cubic channels", "design": {"channel": "SiGe3", "host": "Mg", "guest": "Al", "share": 0.2, "nitrogen": 0}, "what": "one periodic stack of amorphous Mg₀.₈Al₀.₂O₁.₁ and SiGe₃(001), with two interfaces", "formula": "Al14Mg56Ge64O93Si24", "method": "A stack is periodic, with two abrupt interfaces on SiGe₃(001), and has no native oxide, interlayer, hydrogen or fixed charge. The insulator has just enough extra anions to take the electrons of the faces' cut bonds. The channel is an unstrained, ordered cell of eight atoms, and not a random alloy. The insulator was melted and quenched between the faces by the learned potential PET-MAD, with every mass set to 25 u, under restraints that keep the channel whole, its back bonds free of anions, the anions apart and the film unpolarised. Then r²SCAN relaxed it for up to about eight steps at one k-point, with the channel's inner planes held, and lined up the two sides by the potentials at their atoms. The insulator's edges are medians over 6 cells of the glass alone, which PET-MAD quenched and r²SCAN relaxed. They are from PBE0 with 1/ε∞ of exact exchange, in one snapshot of PET-MAD's zero-point and 300 K vibrations. The channel's edges are HSE06's at r²SCAN's lattice, with the valence edge raised as spin–orbit coupling raises r²SCAN's. The code is our DFT code, but for the channel's lattice and spin–orbit shift and the glass's ε∞, which are VASP's.", "check_against_measurements": {"summary": "This method failed its check, against internal photoemission from one group on 12 channels and photoemission from seven groups on silicon. Between channels, a change in the insulator's conduction edge over the channel's valence edge was 0.68 eV off (root mean square), where 0.5 was allowed and predicting no change gives 0.70. A change of insulator was 0.69 eV off for electrons, against 0.64, and 0.87 for holes, against 0.92. Without silica, both were about twice as far off as predicting no change. Against internal photoemission, the conduction edges of insulators other than silica lay 0.5 eV too low on silicon, on average, and 0.5 eV too high on germanium. Barriers for holes were 0.7 eV too high on average, and Al₂O₃'s and HfO₂'s on silicon 0.9 to 2.3 eV too high. Nine of the alloy channels weren't compared, SiGe among them. The channel's gap, which the barrier for electrons subtracts, is unchecked, as are the density, the permittivity and the bonds.", "properties": {}}, "caveats": ["The potential feels no long-range field, and it sets where the ions near the interface end up, and so the interface's dipole. Melting eight pairs again in r²SCAN moved their mean barriers by up to 0.7 eV, and the standard errors leave that out.", "A stack has a gap if r²SCAN gives it over 0.3 eV at its one k-point. The others are averaged in, and the mean is unsound if they are the majority.", "By our own rule, a cell is partly crystallised if its cations' strongest Bragg peak is over half a perfect crystal's. Glassy ones have 0.15 to 0.4 of it, and some lie between.", "The hybrid's gaps of these glasses can miss those of real films by about 2 eV either way. Silica's is 9.9 eV against a measured 8.9 (Afanas'ev and Stesmans, 2000)."], "this_stack": {"electron_barrier_ev": 2.138, "hole_barrier_ev": 3.114, "r2scan_gap_at_one_k_point_ev": 1.251}, "mean_of_all_stacks": {"electron_barrier_ev": 1.978, "hole_barrier_ev": 3.273, "percent_with_a_gap": 100.0}, "partly_crystallised": false, "strongest_bragg_peak_of_the_cations": 0.317, "mean_atom_of_the_channel_faces": {"bonds_to_insulator_anions": 2.0, "bonds_to_insulator_cations": 0.125, "bonds_along_the_face": 0.0, "share_with_under_four_bonds": 0.0}, "largest_force_left_ev_angstrom": 0.032, "quench_ps": 14.1, "structure_from_learned_potential": {"lattice_angstrom": [[11.229, 0.0, 0.0], [0.0, 11.229, 0.0], [0.0, 0.0, 31.875]], "sites_fractional": [["Ge", 0.0102, 0.9855, 0.4313], ["Ge", 0.2707, 0.2766, 0.441], ["Ge", 0.0029, 0.4734, 0.4385], ["Ge", 0.29, 0.7667, 0.4464], ["Ge", 0.4991, 0.9889, 0.4376], ["Ge", 0.7882, 0.2549, 0.4369], ["Ge", 0.4839, 0.4861, 0.4376], ["Ge", 0.7757, 0.7796, 0.4428], ["Ge", 0.3758, 0.1271, 0.3977], ["Ge", 0.3756, 0.6258, 0.3948], ["Ge", 0.8886, 0.1208, 0.3893], ["Ge", 0.8791, 0.6219, 0.4004], ["Si", 0.139, 0.3775, 0.3924], ["Si", 0.1472, 0.8625, 0.3965], ["Si", 0.6347, 0.3748, 0.399], ["Si", 0.6347, 0.8761, 0.3951], ["Si", 0.2525, 0.0005, 0.3537], ["Si", 0.2523, 0.5056, 0.351], ["Si", 0.7508, 0.0003, 0.3513], ["Si", 0.751, 0.5018, 0.3549], ["Ge", 0.0097, 0.2568, 0.3503], ["Ge", 0.0049, 0.7486, 0.3547], ["Ge", 0.5058, 0.253, 0.3544], ["Ge", 0.505, 0.7523, 0.3528], ["Ge", 0.1264, 0.1236, 0.3083], ["Ge", 0.3736, 0.3764, 0.3083], ["Ge", 0.1264, 0.6236, 0.3083], ["Ge", 0.3736, 0.8764, 0.3083], ["Ge", 0.6264, 0.1236, 0.3083], ["Ge", 0.8736, 0.3764, 0.3083], ["Ge", 0.6264, 0.6236, 0.3083], ["Ge", 0.8736, 0.8764, 0.3083], ["Ge", 0.0014, 0.9986, 0.2632], ["Ge", 0.2486, 0.2514, 0.2632], ["Ge", 0.0014, 0.4986, 0.2632], ["Ge", 0.2486, 0.7514, 0.2632], ["Ge", 0.5014, 0.9986, 0.2632], ["Ge", 0.7486, 0.2514, 0.2632], ["Ge", 0.5014, 0.4986, 0.2632], ["Ge", 0.7486, 0.7514, 0.2632], ["Ge", 0.3736, 0.1236, 0.2192], ["Ge", 0.3736, 0.6236, 0.2192], ["Ge", 0.8736, 0.1236, 0.2192], ["Ge", 0.8736, 0.6236, 0.2192], ["Si", 0.1264, 0.3764, 0.2192], ["Si", 0.1264, 0.8764, 0.2192], ["Si", 0.6264, 0.3764, 0.2192], ["Si", 0.6264, 0.8764, 0.2192], ["Si", 0.2486, 0.9986, 0.1761], ["Si", 0.2486, 0.4986, 0.1761], ["Si", 0.7486, 0.9986, 0.1761], ["Si", 0.7486, 0.4986, 0.1761], ["Ge", 0.0014, 0.2514, 0.1761], ["Ge", 0.0014, 0.7514, 0.1761], ["Ge", 0.5014, 0.2514, 0.1761], ["Ge", 0.5014, 0.7514, 0.1761], ["Ge", 0.1264, 0.1236, 0.1321], ["Ge", 0.3736, 0.3764, 0.1321], ["Ge", 0.1264, 0.6236, 0.1321], ["Ge", 0.3736, 0.8764, 0.1321], ["Ge", 0.6264, 0.1236, 0.1321], ["Ge", 0.8736, 0.3764, 0.1321], ["Ge", 0.6264, 0.6236, 0.1321], ["Ge", 0.8736, 0.8764, 0.1321], ["Ge", 0.0042, 0.0019, 0.0878], ["Ge", 0.2441, 0.2562, 0.0866], ["Ge", 0.9975, 0.51, 0.0847], ["Ge", 0.2445, 0.7549, 0.0855], ["Ge", 0.5037, 0.0017, 0.0852], ["Ge", 0.746, 0.2523, 0.0877], ["Ge", 0.4997, 0.5048, 0.0874], ["Ge", 0.7435, 0.7556, 0.0839], ["Ge", 0.3705, 0.1287, 0.0436], ["Ge", 0.3776, 0.6327, 0.0431], ["Ge", 0.8749, 0.1255, 0.0462], ["Ge", 0.8647, 0.6313, 0.037], ["Si", 0.1354, 0.3956, 0.0423], ["Si", 0.1306, 0.8929, 0.0408], ["Si", 0.6281, 0.3839, 0.045], ["Si", 0.6323, 0.8905, 0.0372], ["Si", 0.2766, 0.9934, 0.996], ["Si", 0.2816, 0.4959, 0.9971], ["Si", 0.7701, 0.0123, 0.9953], ["Si", 0.7565, 0.4779, 0.9963], ["Ge", 0.9888, 0.2746, 0.0076], ["Ge", 0.9747, 0.7975, 0.0001], ["Ge", 0.4793, 0.2811, 0.0034], ["Ge", 0.4821, 0.7759, 0.9972], ["Al", 0.7589, 0.2575, 0.6188], ["O", 0.7922, 0.9713, 0.8893], ["Mg", 0.9275, 0.0192, 0.5956], ["Mg", 0.6735, 0.646, 0.7183], ["O", 0.6084, 0.332, 0.8785], ["Al", 0.8901, 0.6033, 0.8731], ["Mg", 0.2264, 0.9663, 0.5939], ["O", 0.3144, 0.1088, 0.6216], ["Mg", 0.4438, 0.5777, 0.6838], ["O", 0.1725, 0.6726, 0.8797], ["O", 0.6862, 0.5017, 0.9538], ["Mg", 0.9927, 0.4339, 0.604], ["O", 0.2431, 0.8982, 0.6564], ["O", 0.9943, 0.3611, 0.5487], ["Al", 0.8035, 0.5403, 0.6562], ["O", 0.8738, 0.758, 0.876], ["Mg", 0.6671, 0.5988, 0.5111], ["Mg", 0.9885, 0.4029, 0.7094], ["O", 0.2706, 0.7118, 0.4963], ["O", 0.5031, 0.8231, 0.542], ["O", 0.7185, 0.2607, 0.5656], ["Mg", 0.1611, 0.3834, 0.5276], ["O", 0.5239, 0.5788, 0.4789], ["O", 0.6458, 0.1264, 0.8259], ["Mg", 0.4293, 0.6507, 0.5297], ["O", 0.9001, 0.3572, 0.4564], ["O", 0.7738, 0.4749, 0.5242], ["Mg", 0.028, 0.6739, 0.702], ["O", 0.2263, 0.474, 0.8159], ["O", 0.7365, 0.893, 0.8073], ["Al", 0.4662, 0.8077, 0.8468], ["O", 0.9407, 0.2482, 0.7291], ["Mg", 0.1693, 0.2048, 0.6171], ["Al", 0.5837, 0.8764, 0.7102], ["O", 0.2306, 0.1526, 0.7847], ["Mg", 0.8856, 0.5305, 0.7782], ["Mg", 0.3475, 0.6644, 0.9138], ["O", 0.1964, 0.2495, 0.488], ["O", 0.8351, 0.2688, 0.8905], ["O", 0.3541, 0.8228, 0.8833], ["O", 0.6679, 0.6129, 0.6565], ["O", 0.7681, 0.6593, 0.7714], ["Mg", 0.6405, 0.6469, 0.815], ["Mg", 0.2092, 0.4759, 0.6762], ["Al", 0.1943, 0.5115, 0.7598], ["Mg", 0.5139, 0.2315, 0.8398], ["Al", 0.1463, 0.8263, 0.7706], ["O", 0.4459, 0.5337, 0.8886], ["Mg", 0.1152, 0.1379, 0.9184], ["O", 0.6786, 0.83, 0.6077], ["O", 0.114, 0.1035, 0.6884], ["O", 0.0673, 0.3585, 0.6534], ["Mg", 0.8429, 0.3137, 0.5245], ["O", 0.2827, 0.8723, 0.7482], ["Al", 0.7039, 0.4153, 0.8447], ["Mg", 0.3436, 0.0397, 0.6756], ["Mg", 0.1596, 0.1036, 0.5217], ["O", 0.0723, 0.9852, 0.8923], ["Mg", 0.0844, 0.9334, 0.6804], ["O", 0.197, 0.7829, 0.5879], ["O", 0.8142, 0.4134, 0.6232], ["O", 0.1079, 0.2308, 0.8635], ["O", 0.4543, 0.6853, 0.8106], ["Mg", 0.3959, 0.1791, 0.5751], ["O", 0.1566, 0.6529, 0.6599], ["Mg", 0.4753, 0.3219, 0.6593], ["O", 0.5963, 0.4775, 0.8085], ["O", 0.7785, 0.1781, 0.4865], ["Mg", 0.8727, 0.026, 0.4982], ["Al", 0.1371, 0.6002, 0.8334], ["Mg", 0.0685, 0.0672, 0.8356], ["O", 0.1793, 0.6792, 0.7872], ["Mg", 0.94, 0.5252, 0.5287], ["Mg", 0.9348, 0.8937, 0.9147], ["O", 0.7211, 0.1086, 0.9637], ["O", 0.8791, 0.902, 0.4519], ["O", 0.5197, 0.9733, 0.6721], ["O", 0.2524, 0.0735, 0.9538], ["Mg", 0.6662, 0.1175, 0.5351], ["Al", 0.4511, 0.965, 0.5282], ["O", 0.4994, 0.7028, 0.9495], ["O", 0.0387, 0.0443, 0.4814], ["O", 0.0275, 0.5962, 0.5735], ["Mg", 0.9531, 0.2939, 0.844], ["Mg", 0.3297, 0.2633, 0.748], ["O", 0.0888, 0.0766, 0.5789], ["O", 0.237, 0.572, 0.9572], ["Al", 0.6133, 0.9936, 0.7999], ["O", 0.484, 0.3387, 0.5878], ["O", 0.0356, 0.2467, 0.9558], ["Mg", 0.5611, 0.956, 0.6149], ["O", 0.0205, 0.8282, 0.7351], ["Mg", 0.8274, 0.8231, 0.7588], ["Mg", 0.6863, 0.8489, 0.5464], ["Mg", 0.1051, 0.1932, 0.7425], ["Mg", 0.6061, 0.6094, 0.9111], ["O", 0.666, 0.2515, 0.745], ["O", 0.9106, 0.6533, 0.6543], ["O", 0.862, 0.3756, 0.9867], ["O", 0.4171, 0.3227, 0.7973], ["O", 0.7394, 0.7507, 0.4957], ["O", 0.9833, 0.5698, 0.8293], ["Mg", 0.6334, 0.4214, 0.5679], ["O", 0.3918, 0.8862, 0.4585], ["Mg", 0.1795, 0.6556, 0.5459], ["O", 0.152, 0.9202, 0.8154], ["Mg", 0.6985, 0.3595, 0.7], ["Al", 0.2689, 0.7516, 0.6378], ["O", 0.8689, 0.1539, 0.6289], ["Mg", 0.5813, 0.1328, 0.7072], ["O", 0.6443, 0.2467, 0.6567], ["Mg", 0.8064, 0.8048, 0.6495], ["O", 0.47, 0.9453, 0.8183], ["Mg", 0.796, 0.1138, 0.858], ["O", 0.7365, 0.8278, 0.7054], ["O", 0.0315, 0.7718, 0.9497], ["O", 0.3748, 0.2341, 0.8789], ["Mg", 0.0373, 0.7236, 0.6153], ["Mg", 0.9742, 0.192, 0.6727], ["O", 0.1877, 0.3627, 0.7335], ["Al", 0.7514, 0.8475, 0.861], ["O", 0.546, 0.4463, 0.7064], ["O", 0.5303, 0.0579, 0.5674], ["Mg", 0.4563, 0.3733, 0.9121], ["O", 0.0408, 0.5399, 0.7409], ["O", 0.8266, 0.3787, 0.8097], ["Mg", 0.8171, 0.228, 0.7734], ["O", 0.87, 0.9143, 0.9774], ["O", 0.9198, 0.14, 0.8143], ["O", 0.3109, 0.0278, 0.5374], ["O", 0.515, 0.2341, 0.9507], ["O", 0.7404, 0.556, 0.8667], ["Mg", 0.1841, 0.854, 0.874], ["O", 0.3769, 0.3943, 0.9789], ["O", 0.3734, 0.8922, 0.9826], ["Mg", 0.3949, 0.1269, 0.9249], ["Mg", 0.4222, 0.5103, 0.8271], ["Mg", 0.9293, 0.3643, 0.929], ["O", 0.5746, 0.587, 0.5627], ["O", 0.9631, 0.8839, 0.6352], ["O", 0.0673, 0.5205, 0.4859], ["O", 0.4167, 0.1955, 0.702], ["O", 0.352, 0.4465, 0.6451], ["O", 0.6143, 0.7658, 0.8655], ["O", 0.5505, 0.0325, 0.488], ["O", 0.4141, 0.6986, 0.6381], ["Mg", 0.3098, 0.9923, 0.7919], ["Al", 0.3495, 0.4236, 0.5896], ["Mg", 0.2557, 0.2814, 0.8337], ["O", 0.3845, 0.3768, 0.4587], ["Mg", 0.5522, 0.3755, 0.7625], ["Mg", 0.3726, 0.7197, 0.7559], ["O", 0.8227, 0.4781, 0.7074], ["O", 0.3025, 0.5327, 0.5535], ["O", 0.7945, 0.9926, 0.5487], ["O", 0.5199, 0.7349, 0.7218], ["Mg", 0.5715, 0.6873, 0.612], ["O", 0.2487, 0.3063, 0.5749], ["Mg", 0.0909, 0.6217, 0.9307], ["O", 0.9618, 0.5236, 0.913], ["O", 0.5958, 0.9963, 0.7462], ["O", 0.3084, 0.5696, 0.7268], ["Mg", 0.6885, 0.2456, 0.9275]]}, "structure_after_r2scan": {"lattice_angstrom": [[11.229, 0.0, 0.0], [0.0, 11.229, 0.0], [0.0, 0.0, 31.875]], "sites_fractional": [["Ge", 0.0006, 0.9807, 0.4319], ["Ge", 0.2653, 0.2729, 0.4403], ["Ge", 0.9975, 0.4699, 0.4384], ["Ge", 0.2813, 0.7607, 0.4455], ["Ge", 0.4899, 0.9825, 0.439], ["Ge", 0.7838, 0.2528, 0.4375], ["Ge", 0.4788, 0.4803, 0.4367], ["Ge", 0.77, 0.7725, 0.4433], ["Ge", 0.3725, 0.1232, 0.3983], ["Ge", 0.3726, 0.6221, 0.3945], ["Ge", 0.8833, 0.1182, 0.3901], ["Ge", 0.8758, 0.6194, 0.4006], ["Si", 0.1349, 0.3757, 0.3926], ["Si", 0.1407, 0.862, 0.3971], ["Si", 0.6317, 0.3712, 0.3993], ["Si", 0.6302, 0.8738, 0.3967], ["Si", 0.2499, 0.9982, 0.3534], ["Si", 0.2491, 0.5031, 0.3505], ["Si", 0.7474, 0.9972, 0.3515], ["Si", 0.7486, 0.4988, 0.3546], ["Ge", 0.0064, 0.2537, 0.3504], ["Ge", 0.002, 0.7471, 0.3542], ["Ge", 0.5029, 0.2502, 0.3542], ["Ge", 0.5029, 0.7506, 0.3527], ["Ge", 0.1264, 0.1236, 0.3083], ["Ge", 0.3736, 0.3764, 0.3083], ["Ge", 0.1264, 0.6236, 0.3083], ["Ge", 0.3736, 0.8764, 0.3083], ["Ge", 0.6264, 0.1236, 0.3083], ["Ge", 0.8736, 0.3764, 0.3083], ["Ge", 0.6264, 0.6236, 0.3083], ["Ge", 0.8736, 0.8764, 0.3083], ["Ge", 0.0014, 0.9986, 0.2632], ["Ge", 0.2486, 0.2514, 0.2632], ["Ge", 0.0014, 0.4986, 0.2632], ["Ge", 0.2486, 0.7514, 0.2632], ["Ge", 0.5014, 0.9986, 0.2632], ["Ge", 0.7486, 0.2514, 0.2632], ["Ge", 0.5014, 0.4986, 0.2632], ["Ge", 0.7486, 0.7514, 0.2632], ["Ge", 0.3736, 0.1236, 0.2192], ["Ge", 0.3736, 0.6236, 0.2192], ["Ge", 0.8736, 0.1236, 0.2192], ["Ge", 0.8736, 0.6236, 0.2192], ["Si", 0.1264, 0.3764, 0.2192], ["Si", 0.1264, 0.8764, 0.2192], ["Si", 0.6264, 0.3764, 0.2192], ["Si", 0.6264, 0.8764, 0.2192], ["Si", 0.2486, 0.9986, 0.1761], ["Si", 0.2486, 0.4986, 0.1761], ["Si", 0.7486, 0.9986, 0.1761], ["Si", 0.7486, 0.4986, 0.1761], ["Ge", 0.0014, 0.2514, 0.1761], ["Ge", 0.0014, 0.7514, 0.1761], ["Ge", 0.5014, 0.2514, 0.1761], ["Ge", 0.5014, 0.7514, 0.1761], ["Ge", 0.1264, 0.1236, 0.1321], ["Ge", 0.3736, 0.3764, 0.1321], ["Ge", 0.1264, 0.6236, 0.1321], ["Ge", 0.3736, 0.8764, 0.1321], ["Ge", 0.6264, 0.1236, 0.1321], ["Ge", 0.8736, 0.3764, 0.1321], ["Ge", 0.6264, 0.6236, 0.1321], ["Ge", 0.8736, 0.8764, 0.1321], ["Ge", 0.0026, 0.001, 0.088], ["Ge", 0.2447, 0.2534, 0.0874], ["Ge", 0.9977, 0.5071, 0.0857], ["Ge", 0.244, 0.7525, 0.0863], ["Ge", 0.5033, 0.9986, 0.0857], ["Ge", 0.7449, 0.2509, 0.088], ["Ge", 0.4996, 0.5023, 0.0874], ["Ge", 0.7438, 0.7518, 0.0848], ["Ge", 0.3664, 0.1214, 0.0441], ["Ge", 0.3692, 0.6233, 0.0434], ["Ge", 0.8668, 0.1177, 0.0461], ["Ge", 0.8622, 0.6223, 0.0382], ["Si", 0.1282, 0.3856, 0.0434], ["Si", 0.1246, 0.8841, 0.0412], ["Si", 0.6241, 0.3776, 0.044], ["Si", 0.6257, 0.878, 0.0381], ["Si", 0.27, 0.9826, 0.9979], ["Si", 0.2715, 0.4824, 0.9988], ["Si", 0.7633, 0.9947, 0.9971], ["Si", 0.7545, 0.4712, 0.9964], ["Ge", 0.9808, 0.2657, 0.0088], ["Ge", 0.9717, 0.7833, 0.0006], ["Ge", 0.4752, 0.2702, 0.0032], ["Ge", 0.4743, 0.7629, 0.9975], ["Al", 0.7405, 0.2376, 0.6207], ["O", 0.7746, 0.9415, 0.8887], ["Mg", 0.908, 0.9994, 0.5951], ["Mg", 0.6414, 0.5887, 0.7196], ["O", 0.5944, 0.2985, 0.8749], ["Al", 0.8663, 0.5702, 0.8709], ["Mg", 0.2002, 0.9618, 0.5943], ["O", 0.2778, 0.1079, 0.6228], ["Mg", 0.4259, 0.561, 0.6811], ["O", 0.1495, 0.64, 0.8791], ["O", 0.6849, 0.508, 0.9552], ["Mg", 0.9731, 0.4348, 0.6052], ["O", 0.2253, 0.8916, 0.6566], ["O", 0.9832, 0.3535, 0.5506], ["Al", 0.7816, 0.5192, 0.6577], ["O", 0.8532, 0.7256, 0.8764], ["Mg", 0.6552, 0.5872, 0.512], ["Mg", 0.9881, 0.3518, 0.7059], ["O", 0.2594, 0.7037, 0.4952], ["O", 0.4906, 0.8109, 0.5401], ["O", 0.7044, 0.2461, 0.5672], ["Mg", 0.1493, 0.3806, 0.5265], ["O", 0.5144, 0.5726, 0.4785], ["O", 0.6435, 0.0981, 0.8226], ["Mg", 0.4158, 0.6408, 0.5284], ["O", 0.8941, 0.3557, 0.457], ["O", 0.76, 0.4619, 0.5264], ["Mg", 0.0044, 0.6408, 0.7012], ["O", 0.2074, 0.4423, 0.8174], ["O", 0.7174, 0.8636, 0.807], ["Al", 0.4441, 0.7843, 0.8483], ["O", 0.8727, 0.2285, 0.7249], ["Mg", 0.1365, 0.2112, 0.6124], ["Al", 0.5623, 0.8486, 0.7094], ["O", 0.1977, 0.107, 0.7919], ["Mg", 0.8601, 0.498, 0.7723], ["Mg", 0.3301, 0.6384, 0.9151], ["O", 0.1874, 0.2455, 0.4865], ["O", 0.828, 0.2261, 0.8904], ["O", 0.332, 0.795, 0.8851], ["O", 0.6537, 0.6049, 0.6553], ["O", 0.7396, 0.6296, 0.7715], ["Mg", 0.6119, 0.6221, 0.8137], ["Mg", 0.1933, 0.4796, 0.6696], ["Al", 0.1654, 0.4693, 0.7598], ["Mg", 0.4967, 0.1979, 0.8349], ["Al", 0.1186, 0.7877, 0.7721], ["O", 0.4312, 0.5099, 0.8895], ["Mg", 0.0962, 0.1146, 0.9193], ["O", 0.6674, 0.817, 0.6062], ["O", 0.044, 0.0502, 0.7081], ["O", 0.0692, 0.361, 0.6499], ["Mg", 0.8309, 0.3018, 0.528], ["O", 0.254, 0.8338, 0.7489], ["Al", 0.6729, 0.3935, 0.84], ["Mg", 0.3332, 0.0254, 0.6712], ["Mg", 0.1478, 0.1014, 0.5215], ["O", 0.0553, 0.9608, 0.8932], ["Mg", 0.0685, 0.8962, 0.6855], ["O", 0.1796, 0.7764, 0.5875], ["O", 0.7983, 0.3903, 0.6263], ["O", 0.0887, 0.2089, 0.8656], ["O", 0.428, 0.6641, 0.8114], ["Mg", 0.3746, 0.1657, 0.5766], ["O", 0.1403, 0.6518, 0.6608], ["Mg", 0.4608, 0.3083, 0.6599], ["O", 0.5596, 0.4516, 0.8061], ["O", 0.7681, 0.1747, 0.4869], ["Mg", 0.8619, 0.0218, 0.4987], ["Al", 0.1126, 0.5657, 0.8331], ["Mg", 0.0674, 0.0415, 0.8356], ["O", 0.1538, 0.6397, 0.7864], ["Mg", 0.9262, 0.5147, 0.5276], ["Mg", 0.9171, 0.8664, 0.9144], ["O", 0.7076, 0.0834, 0.9642], ["O", 0.8712, 0.8958, 0.4534], ["O", 0.5027, 0.9536, 0.6713], ["O", 0.2385, 0.0575, 0.9553], ["Mg", 0.648, 0.1083, 0.5348], ["Al", 0.4359, 0.9543, 0.5301], ["O", 0.4828, 0.6868, 0.95], ["O", 0.028, 0.0402, 0.4819], ["O", 0.0116, 0.5912, 0.5718], ["Mg", 0.9364, 0.2741, 0.8423], ["Mg", 0.284, 0.2144, 0.7491], ["O", 0.0632, 0.0692, 0.5767], ["O", 0.2201, 0.5528, 0.9586], ["Al", 0.5941, 0.9635, 0.7998], ["O", 0.4703, 0.3232, 0.5878], ["O", 0.026, 0.2279, 0.9579], ["Mg", 0.5717, 0.956, 0.617], ["O", 0.9924, 0.7863, 0.7372], ["Mg", 0.8039, 0.7885, 0.7571], ["Mg", 0.6715, 0.8376, 0.5448], ["Mg", 0.0407, 0.1505, 0.7571], ["Mg", 0.5906, 0.5934, 0.9111], ["O", 0.624, 0.2259, 0.7478], ["O", 0.8962, 0.6238, 0.652], ["O", 0.8569, 0.3662, 0.9869], ["O", 0.3853, 0.2798, 0.7951], ["O", 0.7324, 0.7375, 0.4958], ["O", 0.959, 0.5307, 0.8274], ["Mg", 0.6189, 0.4078, 0.5687], ["O", 0.3806, 0.8809, 0.4587], ["Mg", 0.1648, 0.6488, 0.5445], ["O", 0.1277, 0.8788, 0.8173], ["Mg", 0.6977, 0.3213, 0.7049], ["Al", 0.2531, 0.7467, 0.6368], ["O", 0.8387, 0.122, 0.631], ["Mg", 0.5505, 0.1077, 0.7095], ["O", 0.6256, 0.2226, 0.6588], ["Mg", 0.7853, 0.7755, 0.6499], ["O", 0.4511, 0.9245, 0.8218], ["Mg", 0.7957, 0.0777, 0.8547], ["O", 0.7184, 0.8209, 0.7045], ["O", 0.0184, 0.7477, 0.9497], ["O", 0.3631, 0.2066, 0.8784], ["Mg", 0.02, 0.7127, 0.6149], ["Mg", 0.8972, 0.099, 0.6857], ["O", 0.1355, 0.3097, 0.745], ["Al", 0.733, 0.8171, 0.8604], ["O", 0.5352, 0.4334, 0.7052], ["O", 0.5144, 0.0461, 0.5699], ["Mg", 0.4476, 0.3459, 0.9079], ["O", 0.0194, 0.502, 0.7367], ["O", 0.7977, 0.3488, 0.8092], ["Mg", 0.7713, 0.1968, 0.7771], ["O", 0.865, 0.8985, 0.9792], ["O", 0.9185, 0.12, 0.8083], ["O", 0.2957, 0.0193, 0.5392], ["O", 0.5045, 0.2186, 0.9503], ["O", 0.7142, 0.5285, 0.8645], ["Mg", 0.1613, 0.821, 0.8752], ["O", 0.3689, 0.382, 0.9821], ["O", 0.3713, 0.8859, 0.9848], ["Mg", 0.3813, 0.1071, 0.9261], ["Mg", 0.3922, 0.492, 0.8282], ["Mg", 0.9148, 0.3324, 0.9277], ["O", 0.5575, 0.5729, 0.5628], ["O", 0.9436, 0.8651, 0.6369], ["O", 0.0588, 0.5136, 0.4867], ["O", 0.3894, 0.176, 0.7026], ["O", 0.3402, 0.4364, 0.643], ["O", 0.5929, 0.7407, 0.866], ["O", 0.5347, 0.0269, 0.4902], ["O", 0.3952, 0.6873, 0.6377], ["Mg", 0.2859, 0.9521, 0.7924], ["Al", 0.3378, 0.4112, 0.5875], ["Mg", 0.2369, 0.2521, 0.8344], ["O", 0.3806, 0.3707, 0.4583], ["Mg", 0.5071, 0.3506, 0.7584], ["Mg", 0.3464, 0.6852, 0.7552], ["O", 0.7908, 0.467, 0.71], ["O", 0.2869, 0.5231, 0.5527], ["O", 0.7767, 0.9824, 0.5476], ["O", 0.4983, 0.7049, 0.7216], ["Mg", 0.5536, 0.6789, 0.611], ["O", 0.2372, 0.2956, 0.5714], ["Mg", 0.0694, 0.5923, 0.9304], ["O", 0.9415, 0.493, 0.911], ["O", 0.5607, 0.9658, 0.7472], ["O", 0.2828, 0.5241, 0.7265], ["Mg", 0.6751, 0.2037, 0.9219]]}, "definitions": "The barrier for holes is the channel's valence edge less the insulator's, and that for electrons is the insulator's conduction edge less the channel's. By our own rule, the glass's valence edge passes over one filled level for every 20 anions, which in oxides usually puts it 0.2 to 0.7 eV under the highest, and with nitrogen can put it further. Its conduction edge passes over up to as many empty levels that are spread over fewer than ten atoms.", "run_times": ["r²SCAN and HSE06 on the channel's crystal in our DFT code (8 atoms): 227 s on 16 vCPUs (AMD EPYC).", "melt, quench and vibrations of the glass with PET-MAD, 6 runs (126 atoms): 2,616 to 4,400 s each on 4 vCPUs (AMD EPYC).", "r²SCAN relaxation of the glass in our DFT code, 6 runs (126 atoms): 61 to 354 s each on 16 vCPUs (AMD EPYC, Intel Xeon).", "levels of the glass in our DFT code, once with HSE06 and twice with dielectric-dependent PBE0, 6 runs (126 atoms): 252 to 393 s each on 16 vCPUs (AMD EPYC, Intel Xeon).", "melt and quench of the insulator on the channel with PET-MAD, 10 runs (251 atoms): 642 to 1,968 s each on 16 vCPUs (AMD EPYC, Intel Xeon).", "r²SCAN relaxation of the stack in our DFT code, 10 runs (251 atoms): 176 to 563 s each on 16 vCPUs (AMD EPYC, Intel Xeon)."]}